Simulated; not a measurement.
{"fragment": "CH3C(CH)OH", "formula": "C3H5O", "face": "NiSi(111)", "about": "Part of a network of reactions for the thermal atomic layer deposition of NiSi on itself. The slab was cut from the crystal at rev-vdW-DF2's lattice (a = 5.156, b = 3.364, c = 5.600 Å), and is 8.2 Å thick, with its lowest 57% of atoms held and Ni and Si outermost. In rev-vdW-DF2 it had the lowest surface energy, by only 1 to 3%, of 39 endings of 9 low-index faces that aren't polar, each in its smallest cell, at chemical potentials midway between those of the film's equilibria with its two neighbouring solids. In rev-vdW-DF2's tests of this slab with Cl, CO and an adatom, a finer k-mesh than the energies' moved an energy of adsorption by up to 0.01 eV (0.8%), a wider cell (where the site was the same) by 0.009 eV (0.7%), and more held layers by 0.03 eV (2.3%), where the percentages are of those energies' mean size.", "method": "Plane-wave PAW DFT. rev-vdW-DF2 made the structures and vibrations, from starts that learned potentials proposed, and r²SCAN+rVV10, optB88-vdW and RPBE are single points on those structures. optB88-vdW is close kin to rev-vdW-DF2, so their agreement shows little, and RPBE has no dispersion, so it binds large fragments too weakly. A star marks what is adsorbed. Each fragment is alone in its cell on a clean face, where a film that grows is crowded and rough. Energies are electronic, with no zero-point energy unless they say so. The slab is Ni42Si48, with its lowest 51 atoms held, in a cell of 1.16 nm² by 27.5 Å, with a dipole correction. Its k-mesh is 2×2 shifted for structures and 3×3 shifted for energies, which are extrapolated from a Gaussian smearing of 0.2 eV. Each energy had a search for lower electronic states. rev-vdW-DF2's also tested for a magnet, and the other methods have spin only where it found one. Free molecules and solids were relaxed in rev-vdW-DF2 too, in cells and meshes of their own, and each method has one cutoff for them and the slab. Atoms count as bonded within 1.22 times the sum of their covalent radii plus 0.1 Å, and hollows of different stacking aren't told apart. Wavenumbers are with the slab held still, so by the reduced mass the stretch of a bond to one of its atoms is too low, by up to about half where that atom is much the lighter.", "search": "The learned potential PET-MAD relaxed 112 starts, which were made by docking it at random sites. It then tried 64 changes to the lowest. Another learned potential relaxed 144 more starts. DFT relaxed 5 of the proposed structures.", "known_errors": ["Against 9 binding energies of H, O and small molecules on Ru, Rh and Ir, derived from measurements, the mean absolute error was 0.33 eV (29% of the mean size) in rev-vdW-DF2, 0.49 (43%) in r²SCAN+rVV10, 0.33 (29%) in optB88-vdW and 0.29 (25%) in RPBE. In rev-vdW-DF2, all of them were too strong. RPBE's error is mostly that of NH₃ and two alkanes, which it binds too weakly or not at all. In rev-vdW-DF2, 7 differences between them of over 0.2 eV (0.61 on average) were 25% off, and 100% had the right sign. So rev-vdW-DF2 missed our pass mark (0.2 eV and 25%, with differences under 50% off and 85% right in sign). Trends between faces are barely tested. No measured case had a halogen, a precursor or a large ligand, or was on Mo or a compound.", "A random 75 early fragments were searched again, about three times as hard and from another seed. In rev-vdW-DF2 that found a state over 0.1 eV lower (3% of a mean formation energy) in 6 of them, by at most 0.8 eV. The larger ones among them had had about 50 to 65 starts on PET-MAD, where later ones have 112."], "first_starts_that_became_something_else_on_PET-MAD": {"CH3CCH* + OH*": 5}, "formation_energy_eV": {"reaction": "3 CH4(g) + H2O(g) → CH3C(CH)OH* + 4.5 H2(g)", "rev-vdW-DF2": 2.21, "r²SCAN+rVV10": 2.33, "optB88-vdW": 2.18, "RPBE": 3.52, "range": "1.34 eV, 52% of their mean size (0.15 eV without RPBE)", "signs": "agree"}, "in_rev-vdW-DF2": {"bonded": "C to 2 Si; C to 1 Si", "bonds_to_the_slab_Å": {"C1–Si(s)": [1.94, 1.95], "C3–Si(s)": [1.97]}, "own_bonds_Å": {"C1–H2": 1.1, "C1–C3": 1.54, "C3–C4": 1.52, "C4–H5": 1.1, "C4–H6": 1.1, "C4–H7": 1.1, "C3–O8": 1.48, "O8–H9": 0.98}, "bader_charge_e": -1.77, "bader_charges_e": {"C1": -1.22, "H2": 0.04, "C3": -0.17, "C4": 0.02, "H5": -0.0, "H6": 0.02, "H7": 0.01, "O8": -1.01, "H9": 0.54}, "work_function_eV": {"clean": 4.92, "with_it": 4.4}, "largest_move_of_a_slab_atom_Å": 0.2, "poses_and_their_eV_above_it_on_the_structures_mesh": [["C to 2 Si; C to 1 Si", 0.0], ["C to 2 Si; C to 1 Si", 0.06], ["C to 1 Si", 0.14], ["C to 1 Si", 0.19]], "structure_Å": "C1 0.00 0.00 1.08; H2 -0.60 -0.39 1.92; C3 1.21 0.82 1.56; C4 0.87 1.77 2.69; H5 1.75 2.35 3.01; H6 0.10 2.49 2.36; H7 0.48 1.22 3.56; O8 2.21 -0.18 1.99; H9 2.97 0.30 2.37; Si(s) -1.09 0.90 -0.25; Si(s) 0.63 -1.28 -0.25; Si(s) 2.02 1.59 -0.06"}, "run_times": ["a search for a fragment's poses with the learned potential PET-MAD (99 atoms): 534 s on 16 vCPUs (AMD EPYC).", "relaxations with a learned potential, and not DFT (99 atoms): 26 s on one shared H100.", "rev-vdW-DF2 relaxation of a slab, 6 runs (90 to 99 atoms): 40 to 260 s each on 16 vCPUs (AMD EPYC).", "rev-vdW-DF2 single point on a slab, with a search for lower electronic states, 3 runs (90 to 99 atoms): 25 to 350 s each on 16 vCPUs (AMD EPYC).", "r²SCAN+rVV10 single point on a slab, with a search for lower electronic states, 2 runs (90 to 99 atoms): 163 to 171 s each on 16 vCPUs (AMD EPYC).", "optB88-vdW single point on a slab, with a search for lower electronic states, 2 runs (90 to 99 atoms): 38 to 61 s each on 16 vCPUs (AMD EPYC).", "RPBE single point on a slab, with a search for lower electronic states, 2 runs (90 to 99 atoms): 40 to 64 s each on 16 vCPUs (AMD EPYC).", "rev-vdW-DF2 force constants of an adsorbate by finite differences in the DFT code, 2 runs (99 atoms): 573 to 716 s each on 16 vCPUs (AMD EPYC)."]}